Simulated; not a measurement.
{"material": "amorphous SiO₂/largely crystalline HfO₂ with an oxide layer of 50% Ba and 50% Bi", "family": "dipole layers between amorphous silica and largely crystalline hafnia", "design": {"dopant": "Ba", "codopant": "Bi", "share": 50}, "added_cations_1e14_per_cm2": {"Ba": 3.63, "Bi": 3.63}, "method": "Learned potentials made this structure. NEP89 quenched the two films, and PET-MAD relaxed them, and then, with every mass set to 25 u, melted the middle of the stack at 5000 K, held it at 3200 K for 4.5 ps, cooled it to 1400 K in 9 ps and then to 100 K, and relaxed it. r²SCAN at 500 eV (PAW, Γ point, dipole correction) then relaxed it for up to 12 steps, towards 0.12 eV/Å. Atoms tagged 0 stayed where the potentials put them, and those tagged 2 moved as one body. The undoped stacks' and crystalline oxides' values were calculated beforehand in the DFT code, with the same PAW files. A threshold shift is the vacuum step of a blank, which is the same stack with a layer of HfO₂, less this stack's.", "check_against_measurements": "This method missed its check: for six elements, differences between mean shifts were 0.32 V off, where 0.25 was allowed and predicting no change gives 0.44. That supports a large change's direction, and not its size. The other quantities are unchecked. No measured shift was compared for Ba. No measured shift was compared for Bi.", "limits": "There is no silicon channel, gate metal or fixed charge, and the layer was put at the interface by hand. The potentials have no explicit long-range electrostatics. PET-MAD's energies favour large dipoles more than r²SCAN's do, so it probably exaggerates differences between layers. The slab's free faces can set its gap. The melt's height is fixed by an assumed volume for each oxide, which the added thickness mostly repeats.", "note": "This is one small glass. Its step scatters from glass to glass by 0.6 to 1.2 V, depending on the layer, so only the mean of many is a prediction. A state's shares are as the DFT code divides it among the atoms, and another division would give other shares.", "zero_of_the_shifts": "The blank only adds HfO₂ to HfO₂, which should shift nothing, yet its vacuum step lies 0.26 ± 0.05 V from that of the stack with no layer, for an unknown cause. So the zero of these shifts is unsure by about that much, and those from the blank were mostly more negative than the measured ones.", "threshold_shift_of_all_cells_V": {"mean": -1.156, "standard_error": 0.077, "cells": 127, "mean_from_the_stack_with_no_layer": -0.893}, "r2SCAN": {"vacuum_step_hafnia_less_silica_eV": 1.43, "slab_gap_eV": 2.503, "highest_filled_state_shares": {"Si": 0.01, "O": 0.95, "Hf": 0.04, "Ba": 0.0, "Bi": 0.01}, "lowest_empty_state_shares": {"Si": 0.3, "O": 0.67, "Hf": 0.0, "Ba": 0.02, "Bi": 0.0}, "threshold_shift_V": -3.296, "largest_force_left_eV_per_angstrom": 1.184, "dopants": {"Ba": {"effective_coordination_number": 5.33, "oxygen_bond_angstrom": 2.683, "share_of_its_oxygens_on_Si": 0.83, "share_of_its_oxygens_on_Hf": 0.22}, "Bi": {"effective_coordination_number": 3.01, "oxygen_bond_angstrom": 2.095, "share_of_its_oxygens_on_Si": 0.45, "share_of_its_oxygens_on_Hf": 0.45}}, "Si_O_Si_bridges": 42, "oxygens_on_one_Si": 13, "O_O_bonds": 0}, "structure_from_the_learned_potentials": {"cell_angstrom": [10.5, 10.5, 30.0], "elements": "Si O O O O Si O Si O O O O O O O O Si O O O O Si Si O Si Si Si Si O O O O O O O O O Si O O O Si Si O O O Si O Si Si Si Si O O Si O O O O O O O Si Si O O Si Si O Si O O O O O O O Hf O O O O O O Hf Hf Hf Hf Hf Hf Hf O O Hf Hf Hf Hf Hf Hf Hf Hf Hf Hf O O O O O Hf O O O Hf O O Hf O O O O O O O O O O O O O Hf O O Hf O O O O O Hf O O O O O Ba Ba O O O O Bi Bi O O Ba O Bi O O Ba O Bi", "tags": "000001100110010111111111100010001000000110111110011101001001010011111110221112121112121112222121111112212212211121221112221222122211222211122112111111111111111111", "positions_angstrom": [[9.438, 1.567, 7.45], [3.667, 6.087, 7.61], [10.252, 8.343, 5.83], [7.912, 2.169, 7.603], [0.241, 3.894, 8.731], [1.58, 4.767, 12.713], [6.3, 3.203, 11.569], [0.986, 3.529, 7.358], [6.335, 0.138, 7.365], [7.023, 5.116, 16.218], [5.559, 7.667, 12.062], [3.45, 8.221, 9.133], [4.907, 9.695, 5.473], [0.173, 4.156, 13.349], [9.073, 8.654, 8.329], [10.111, 7.72, 10.981], [0.308, 0.483, 10.096], [8.587, 2.284, 10.385], [7.507, 6.044, 11.089], [2.713, 4.684, 13.854], [9.231, 6.424, 13.04], [6.464, 7.239, 10.824], [3.638, 3.498, 14.618], [0.558, 1.86, 10.967], [8.529, 5.353, 10.015], [6.342, 1.71, 7.72], [2.511, 9.424, 8.543], [1.383, 8.343, 6.033], [2.034, 4.141, 11.322], [2.467, 2.821, 7.48], [5.47, 8.047, 7.413], [5.261, 2.635, 6.904], [9.461, 5.362, 15.283], [9.355, 0.16, 6.67], [1.267, 4.969, 6.684], [10.402, 2.577, 6.594], [9.43, 6.233, 9.07], [3.481, 10.419, 5.885], [10.253, 1.352, 8.844], [1.739, 10.252, 9.716], [5.445, 6.694, 9.623], [2.72, 5.62, 6.363], [7.483, 4.349, 17.567], [9.66, 4.451, 10.886], [6.074, 1.99, 9.318], [4.098, 9.865, 12.723], [10.458, 7.402, 12.588], [7.583, 8.795, 6.085], [6.082, 9.27, 6.549], [7.108, 2.948, 10.181], [5.119, 8.75, 13.264], [9.066, 8.498, 9.956], [2.229, 6.995, 5.599], [6.731, 1.699, 13.636], [9.071, 9.065, 6.741], [2.196, 9.582, 5.314], [7.916, 4.117, 13.455], [1.453, 8.596, 7.639], [3.56, 4.339, 5.697], [7.484, 8.452, 10.363], [3.37, 10.364, 7.525], [8.186, 5.36, 18.697], [4.518, 7.212, 8.422], [3.714, 2.834, 6.384], [5.167, 3.765, 13.888], [9.624, 10.003, 10.471], [6.562, 3.236, 13.237], [9.294, 4.937, 13.742], [1.27, 6.395, 12.442], [10.09, 3.03, 10.192], [7.46, 4.289, 9.335], [3.457, 1.497, 5.454], [0.374, 9.854, 22.659], [3.878, 2.08, 22.867], [5.931, 1.497, 17.192], [0.524, 0.936, 18.971], [5.742, 0.564, 20.236], [7.377, 0.608, 24.248], [5.519, 3.394, 21.061], [7.372, 9.854, 22.661], [3.66, 3.454, 19.073], [0.718, 6.185, 19.276], [2.1, 3.725, 21.049], [5.624, 7.015, 24.679], [7.366, 4.476, 20.473], [3.876, 0.606, 24.246], [9.198, 2.043, 19.105], [7.512, 10.006, 20.462], [2.133, 7.696, 18.93], [2.125, 8.445, 23.143], [9.125, 3.198, 23.163], [9.123, 4.572, 24.632], [2.126, 1.758, 24.683], [9.236, 7.308, 19.3], [5.625, 8.445, 23.143], [0.38, 10.06, 20.528], [2.08, 2.15, 19.551], [5.406, 2.21, 18.936], [5.441, 7.468, 19.372], [4.035, 4.701, 20.578], [3.884, 10.123, 20.499], [7.374, 5.864, 24.258], [3.874, 5.865, 24.257], [5.515, 8.71, 21.038], [9.124, 7.014, 24.678], [5.623, 9.819, 24.61], [5.698, 7.261, 17.383], [2.123, 4.572, 24.632], [5.626, 3.196, 23.164], [5.837, 5.876, 20.549], [9.31, 7.302, 17.273], [3.602, 0.978, 18.936], [0.374, 5.864, 24.256], [2.12, 0.792, 21.016], [3.873, 4.604, 22.678], [0.376, 0.608, 24.246], [7.36, 2.534, 19.723], [8.576, 3.148, 17.429], [0.437, 3.44, 19.012], [0.374, 4.606, 22.677], [5.624, 4.573, 24.632], [7.375, 4.606, 22.677], [2.141, 8.69, 20.913], [0.375, 2.083, 22.868], [9.128, 9.817, 24.611], [2.124, 7.014, 24.677], [6.095, 4.116, 18.4], [3.875, 7.328, 22.862], [0.374, 7.328, 22.86], [9.125, 8.443, 23.144], [7.367, 8.28, 19.268], [9.23, 3.385, 20.973], [2.127, 3.197, 23.163], [9.126, 1.757, 24.685], [7.374, 7.327, 22.86], [7.377, 2.082, 22.869], [9.063, 5.935, 20.85], [8.169, 0.258, 18.557], [0.202, 4.739, 20.604], [5.628, 1.757, 24.686], [2.126, 9.819, 24.612], [3.536, 6.354, 19.576], [9.221, 8.67, 20.986], [3.87, 9.853, 22.658], [2.236, 9.522, 14.857], [0.918, 4.843, 16.839], [2.486, 7.221, 16.953], [9.162, 0.688, 20.792], [6.546, 9.294, 13.868], [3.117, 2.046, 14.178], [8.118, 0.125, 13.523], [4.333, 6.345, 16.066], [3.508, 3.984, 16.135], [4.343, 7.988, 14.49], [3.726, 1.724, 11.826], [0.242, 8.671, 13.476], [8.005, 6.926, 15.786], [3.895, 8.827, 18.931], [0.354, 8.714, 18.968], [1.368, 6.088, 9.757], [8.516, 0.223, 15.508], [6.981, 10.26, 16.893]]}, "structure_after_r2SCAN": {"cell_angstrom": [10.5, 10.5, 30.0], "elements": "Si O O O O Si O Si O O O O O O O O Si O O O O Si Si O Si Si Si Si O O O O O O O O O Si O O O Si Si O O O Si O Si Si Si Si O O Si O O O O O O O Si Si O O Si Si O Si O O O O O O O Hf O O O O O O Hf Hf Hf Hf Hf Hf Hf O O Hf Hf Hf Hf Hf Hf Hf Hf Hf Hf O O O O O Hf O O O Hf O O Hf O O O O O O O O O O O O O Hf O O Hf O O O O O Hf O O O O O Ba Ba O O O O Bi Bi O O Ba O Bi O O Ba O Bi", "tags": "000001100110010111111111100010001000000110111110011101001001010011111110221112121112121112222121111112212212211121221112221222122211222211122112111111111111111111", "positions_angstrom": [[9.438, 1.567, 7.45], [3.667, 6.087, 7.61], [10.252, 8.343, 5.83], [7.912, 2.169, 7.603], [0.241, 3.894, 8.731], [1.559, 4.67, 12.479], [6.487, 3.081, 11.647], [0.986, 3.529, 7.358], [6.335, 0.138, 7.365], [7.434, 4.373, 16.52], [5.498, 7.69, 12.039], [3.45, 8.221, 9.133], [4.907, 9.695, 5.473], [0.281, 4.14, 13.344], [9.073, 8.654, 8.329], [10.102, 7.726, 10.949], [0.277, 0.498, 10.098], [8.78, 2.395, 10.42], [7.508, 6.11, 11.117], [3.023, 4.344, 13.123], [9.451, 6.493, 13.127], [6.438, 7.273, 10.836], [3.78, 3.489, 14.399], [0.625, 1.786, 11.015], [8.52, 5.393, 10.052], [6.342, 1.71, 7.72], [2.511, 9.424, 8.543], [1.383, 8.343, 6.033], [1.544, 3.977, 10.973], [2.467, 2.821, 7.48], [5.47, 8.047, 7.413], [5.261, 2.635, 6.904], [9.676, 5.278, 15.352], [9.355, 0.16, 6.67], [1.267, 4.969, 6.684], [10.402, 2.577, 6.594], [9.43, 6.233, 9.07], [3.481, 10.419, 5.885], [10.253, 1.352, 8.844], [1.705, 10.224, 9.69], [5.452, 6.69, 9.606], [2.72, 5.62, 6.363], [7.728, 3.614, 17.921], [9.642, 4.588, 10.96], [6.17, 1.989, 9.338], [4.292, 10.027, 12.534], [10.635, 7.417, 12.52], [7.583, 8.795, 6.085], [6.082, 9.27, 6.549], [7.258, 2.925, 10.222], [5.162, 8.853, 13.246], [9.038, 8.538, 9.973], [2.229, 6.995, 5.599], [7.154, 1.746, 13.806], [9.071, 9.065, 6.741], [2.196, 9.582, 5.314], [8.034, 4.274, 13.462], [1.453, 8.596, 7.639], [3.56, 4.339, 5.697], [7.447, 8.48, 10.328], [3.37, 10.364, 7.525], [8.399, 4.624, 19.079], [4.518, 7.212, 8.422], [3.714, 2.834, 6.384], [5.378, 3.698, 13.92], [9.577, 10.032, 10.471], [6.809, 3.21, 13.318], [9.448, 4.998, 13.809], [1.375, 6.309, 12.237], [10.336, 3.212, 10.359], [7.473, 4.302, 9.388], [3.457, 1.497, 5.454], [0.587, 9.177, 23.05], [4.091, 1.403, 23.258], [6.041, 0.746, 17.556], [0.745, 0.261, 19.37], [5.971, -0.099, 20.65], [7.59, -0.069, 24.639], [5.738, 2.728, 21.43], [7.586, 9.177, 23.052], [3.868, 2.802, 19.434], [0.885, 5.529, 19.664], [2.31, 3.048, 21.437], [5.838, 6.338, 25.07], [7.588, 3.798, 20.882], [4.089, -0.07, 24.638], [9.431, 1.378, 19.497], [7.695, 9.307, 20.852], [2.315, 7.049, 19.394], [2.338, 7.768, 23.535], [9.338, 2.522, 23.554], [9.336, 3.896, 25.024], [2.339, 1.081, 25.074], [9.415, 6.636, 19.734], [5.838, 7.768, 23.534], [0.573, 9.396, 20.938], [2.29, 1.487, 19.966], [5.624, 1.541, 19.321], [5.613, 6.788, 19.722], [4.235, 4.028, 20.97], [4.102, 9.458, 20.913], [7.587, 5.188, 24.649], [4.087, 5.188, 24.649], [5.727, 8.015, 21.403], [9.337, 6.337, 25.07], [5.836, 9.142, 25.002], [5.76, 6.515, 17.689], [2.336, 3.896, 25.023], [5.839, 2.52, 23.555], [6.054, 5.171, 20.822], [9.396, 6.622, 17.692], [3.829, 0.325, 19.381], [0.588, 5.187, 24.648], [2.323, 0.122, 21.418], [4.086, 3.928, 23.07], [0.589, -0.069, 24.638], [7.583, 1.895, 20.071], [8.852, 2.438, 17.78], [0.664, 2.792, 19.383], [0.587, 3.929, 23.068], [5.838, 3.896, 25.023], [7.588, 3.93, 23.068], [2.343, 8.03, 21.309], [0.588, 1.406, 23.259], [9.341, 9.14, 25.003], [2.337, 6.337, 25.068], [6.288, 3.364, 18.62], [4.088, 6.651, 23.253], [0.587, 6.651, 23.251], [9.338, 7.767, 23.535], [7.534, 7.603, 19.598], [9.466, 2.692, 21.356], [2.34, 2.52, 23.555], [9.339, 1.08, 25.076], [7.588, 6.651, 23.252], [7.59, 1.406, 23.26], [9.267, 5.247, 21.248], [8.376, -0.406, 18.908], [0.418, 4.058, 20.995], [5.841, 1.08, 25.077], [2.339, 9.143, 25.003], [3.7, 5.719, 20.072], [9.394, 7.987, 21.38], [4.083, 9.176, 23.05], [2.476, 10.095, 14.548], [0.819, 4.376, 17.237], [2.597, 6.554, 17.409], [9.344, 0.004, 21.158], [6.629, 9.286, 13.832], [3.34, 1.953, 14.165], [8.314, 0.0, 13.75], [4.24, 6.303, 16.186], [3.404, 4.228, 15.789], [4.269, 8.255, 14.471], [3.914, 1.818, 11.697], [0.613, 8.722, 13.256], [7.988, 6.346, 16.277], [4.086, 8.168, 19.328], [0.521, 8.036, 19.401], [1.291, 6.199, 9.59], [8.675, -0.146, 15.736], [7.274, 9.685, 17.192]]}, "run_times": ["melt and quench of 2 cells with the learned potential PET-MAD, 64 runs (162 atoms): 2,281 to 5,493 s each on 4 vCPUs (AMD EPYC, Intel Xeon).", "r²SCAN relaxation, 128 runs (162 atoms): 98 to 1,058 s each on 16 vCPUs (AMD EPYC, Intel Xeon).", "HSE06 single point, 4 runs (162 atoms): 398 to 1,083 s each on 16 vCPUs (AMD EPYC, Intel Xeon)."]}